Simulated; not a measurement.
{"formula": "NiIr3Ga4", "space_group": "I4/mmm", "property": "orbital make-up of the electronic states", "method": {"name": "r²SCAN, with Löwdin's projections of the states", "program": "our DFT code", "known_error": "In our tests on 61 crystals, our DFT code and VASP agreed within 0.05 eV on a centre and 1 point on a share nine times in ten, but another choice of orbitals often changes a share by 10 to 60% of itself, and typically moves a centre by 0.1 eV, or by 0.3 for an early metal's d and 0.7 for a metal's p."}, "notes": ["Our DFT code projects the states on free atoms' orbitals, made orthogonal by Löwdin's method, and our own script averages over energy, so counts and shares are approximate.", "A shell's centre is the mean energy of the middle 80% of its filled states, over all its element's atoms, and its marks are the means around their 10% and 90% points. Its count includes its share of the bonds, so a formally empty shell has one too.", "Energies are from the Fermi level, and states are counted down to −12 eV, or −17 for Ga 4s and Ga 4p. A shell may have gaps between its marks, so its centre is a mean and needn't be a level. Weight in a distant band can pull a mark far out, and the centre too.", "Densities of states are of both spins, and are converged to about 5%, except beside narrow peaks and in dips. Those at the Fermi level are averaged over about 0.1 eV, so beside a steep edge they take in its tail.", "The rest of the states lies in shells that aren't named, such as most elements' outer s, or in no orbital, as between the atoms. Most metals' empty p shells aren't projected on, so their neighbours' counts and shares take in part of that weight.", "These states are calculated without spin–orbit coupling, which would split Ir 5d."], "values": {"filled_shells": {"Ni 3d": {"electrons_per_atom": 8.9, "centre_eV": -2.04, "lower_mark_eV": -3.8, "upper_mark_eV": -1.0}, "Ir 5d": {"electrons_per_atom": 8.1, "centre_eV": -3.21, "lower_mark_eV": -6.1, "upper_mark_eV": -1.2}, "Ga 4s": {"electrons_per_atom": 1.0, "centre_eV": -8.25, "lower_mark_eV": -11.0, "upper_mark_eV": -4.4}, "Ga 4p": {"electrons_per_atom": 2.2, "centre_eV": -5.12, "lower_mark_eV": -9.5, "upper_mark_eV": -1.6}}, "states_at_the_fermi_level_per_eV_per_atom": 0.28, "mean_states_per_eV_per_atom_in_ranges_from_the_fermi_level": {"−1.5 to 0 eV": 0.57, "−0.3 to 0 eV": 0.28, "0 to 0.3 eV": 0.29, "0 to 1.5 eV": 0.34}, "shares_at_the_fermi_level_percent": {"Ir 5d": 39, "Ga 4p": 25, "Ni 3d": 23, "Ga 4s": 4, "the rest": 9}, "states_at_the_fermi_level_per_eV_per_atom_of_its_element": {"Ni 3d": 0.52, "Ir 5d": 0.28, "Ga 4s": 0.024, "Ga 4p": 0.14}}, "structure": {"cell": {"a": 4.036, "c": 13.329}, "sites": [["Ni", "2a", 0, 0, 0], ["Ir", "2b", 0, 0, 0.5], ["Ir", "4e", 0, 0, 0.2415], ["Ga", "8g", 0, 0.5, 0.1232]], "relaxed_in": "r²SCAN", "starting_structure": "a calculated one from the Alexandria database"}, "ground_state": {"method": "r²SCAN", "program": "our DFT code", "energy_above_hull_meV_per_atom": 35, "magnetic_order": "none"}, "notes_on_the_results": {"notes": ["Within 1.5 eV of the Fermi level the density of states, per eV and atom and averaged over about 0.1 eV, is highest (1.54) at the lower end of that range. Within 1.5 eV of the Fermi level it is lowest (0.25) at +0.50 eV."]}, "run_times": {"this_property": ["Our DFT code, r²SCAN single point with density of states (8 atoms, 9×9×9 k-mesh, 17×17×17 k-mesh for the density of states): 19 s on 16 vCPUs (AMD EPYC)."]}}